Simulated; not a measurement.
{"formula": "LiVO2", "space_group": "R-3m", "property": "relaxed structure and ground state", "method": {"name": "MS2", "program": "VASP 6.6.1", "in_general": "The crystal is relaxed with density functional theory in VASP, a plane-wave PAW code, using MS2, a meta-GGA functional, with spin. DFT starts from a learned potential's guess (PET-MAD or PET-OMat) where that lies near the starting structure, and from the starting structure too where the guess goes far. A few collinear magnetic orders are tried wherever a moment survives, and the relaxation keeps the starting symmetry unless such an order lowers it. All this is at 0 K, for perfectly ordered crystals, without zero-point energy, spin–orbit coupling, a Hubbard U or long-range dispersion forces. VASP gives the energies, forces and stresses, and our own optimiser moves the atoms and the cell, with the stress corrected for the finite cutoff. In our tests, runs on one structure settled in states up to 0.17 eV per atom apart, and volumes were up to 8% too small."}, "caution": "Some of these results are doubtful; see the notes after them.", "values": {"volume_Å3_per_atom": 8.81, "density_g_per_cm3": 4.24, "formation_energy_eV_per_atom": -2.479, "band_gap_eV": 0.93, "least_direct_gap_eV": 1.3, "magnetic_order": "antiferromagnetic", "net_spin_moment_μB_per_formula_unit": 0.0, "largest_atomic_spin_moment_μB": 1.41}, "structure": {"cell": {"a": 2.903, "c": 14.488}, "sites": [["Li", "3a", 0, 0, 0], ["V", "3b", 0, 0, 0.5], ["O", "6c", 0, 0, 0.2446]], "relaxed_in": "MS2", "starting_structure": "a calculated one from the Materials Project", "before_relaxation": {"space_group": "R-3m", "cell": {"a": 2.888, "c": 14.577}, "sites": [["Li", "3a", 0, 0, 0], ["V", "3b", 0, 0, 0.5], ["O", "6c", 0, 0, 0.2451]]}}, "notes_on_the_results": {"notes": ["Relaxed LiVO₂: space group R-3m, 4 atoms in the primitive cell, 8.81 Å³ per atom, 4.24 g/cm³", "Neighbours: Li has 6 O at 2.11 Å [LiO₆ octahedron, angles 87 to 93°]. V has 6 O at 2.02 Å [VO₆ octahedron]. O has 3 V at 2.02 Å and 3 Li at 2.11 Å. The shortest Li–Li distance is 2.90 Å, V–V 2.90 Å and Li–V 2.94 Å.", "Formation energy: −2.479 eV per atom, from bcc Li (space group Im-3m), bcc V (space group Im-3m) and O₂ molecules.", "Magnetism: undecided, since the states that were compared may fill their orbitals differently. The results here are for the one that ends lowest, which is antiferromagnetic, with no net moment. Spins are opposed in 2/3 of the V–V pairs at 2.90 Å. The spins form alternating (012) layers, 2.4 Å apart. The moments within atomic spheres, whose radii are about 0.4 of each atom's shortest bond and so grow with it, are V ±1.41 μB.", "This is the lowest state found from ten collinear starts. On the structure relaxed from parallel spins, rougher runs with fewer k-points give the states these energies in meV per V, by the share of V–V pairs that are opposed: this order (2/3 at 2.93 Å, 2/3 at 5.07 Å and 2/3 at 5.09 Å), −60; 2/3 at 2.93 Å, 2/3 at 5.07 Å and 1/3 at 5.09 Å, −60; 2/3 at 2.93 Å, 2/3 at 5.07 Å and half at 5.09 Å, −60; 2/3 at 2.93 Å, 1/3 at 5.07 Å and 2/3 at 5.09 Å, −54; parallel, 0. With each relaxed and with the full k-points, this state lies 77 meV per V below parallel spins. The list leaves out further states, from −53 up.", "This order drops a symmetry axis through the V ions, whose partly filled d level can then take a filling of its orbitals that parallel spins may have missed. So its difference from parallel spins may not be a coupling of the spins and isn't counted as one, and the order is in doubt.", "This order strains the crystal by up to 0.8% and shifts atoms by up to 0.02 Å, which is averaged out in the structure above. Before that averaging, V has 6 O (4 at 2.01 and 2 at 2.05 Å).", "Band gap (MS2): 0.93 eV, indirect. The least direct gap is 1.30 eV. That is in the zone of the magnetic cell, which is twice as large as the crystal's primitive cell and folds its bands."], "on_the_method": {"caveats": ["This order drops a symmetry axis through the V ions, whose partly filled d level can then take a filling of its orbitals that parallel spins may have missed. So its difference from parallel spins may not be a coupling of the spins and isn't counted as one, and the order is in doubt."]}}, "run_times": {"this_calculation": ["VASP, MS2 single point, 13 runs: from 35 s (4 atoms, 108 k-points, spin-polarised, light settings) to 16 min (16 atoms, 64 k-points, spin-polarised, light settings) on 4 vCPUs (AMD EPYC), summing to 72 min.", "VASP, MS2 single point, 2 runs (spin-polarised): 4.9 min (8 atoms, 250 k-points) and 5.2 min (16 atoms, 64 k-points, light settings) on 16 vCPUs.", "The learned potential PET-OMat, finite-difference Hessian to precondition DFT's relaxation, 2 runs: 9 s (8 atoms) and 10 s (4 atoms) on 4 vCPUs (AMD EPYC).", "VASP, MS2 relaxation (4 atoms, 256 k-points, spin-polarised, 3 steps): 21 min on 4 vCPUs (AMD EPYC).", "VASP, MS2 relaxation (8 atoms, 120 k-points, spin-polarised, 5 steps): 12 min on 16 vCPUs (AMD EPYC).", "VASP, MS2 single point with band energies (8 atoms, 250 k-points, bands at 503 k-points, spin-polarised): 10 min on 16 vCPUs (AMD EPYC).", "Together these used 15 vCPU-hours."]}}